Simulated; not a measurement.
{"formula": "MgZn3S4", "space_group": "I-42m", "property": "Seebeck coefficient against doping and temperature", "of": {"carriers": "electrons"}, "method": {"name": "Boltzmann equation at a constant relaxation time, on r²SCAN's bands with spin–orbit coupling", "program": "The DFT code and BoltzTraP2 26.3.1", "known_error": "In our only tests with gaps over 1 eV in r²SCAN, on three oxides and TiCoSb, whose gaps reach 2.2 eV, it fell short of all 14 measured coefficients, typically by a third."}, "notes": ["BoltzTraP2 interpolated the bands from 218 k-points that symmetry leaves distinct, and misses further points near the edges by about 1 meV.", "Each mass is that of one parabolic band with as many electrons and the same conductivity or Seebeck coefficient.", "The values without an axis are for grains of all orientations side by side.", "While one sign of carrier conducts, the coefficient depends on how the relaxation time changes with energy, and not on its length. The second set of values has scattering in proportion to the density of states, which in doped crystals missed measurements by more, nearly always falling short, and sometimes had the wrong sign.", "The highest power factor is sought among the dopings of 10¹⁷ to 10²¹ per cm³ that give the coefficient the carriers' own sign, and leave the Fermi level within 0.5 eV of the gap.", "Doping only moves the Fermi level in the static crystal's bands, which is crude at 10²¹ per cm³. Phonon drag and polarons are left out, and whether the crystal can be so doped or so heated isn't calculated.", "The remaining notes are on the crystal's structure and ground state.", "The gap in r²SCAN is typically 20 to 30% too narrow, by our tests."], "caution": "Some of these results are doubtful; see the notes after them.", "structure": {"cell": {"a": 5.459, "c": 10.907}, "sites": [["Mg", "2a", 0, 0, 0], ["Zn", "2b", 0, 0, 0.5], ["Zn", "4d", 0, 0.5, 0.25], ["S", "8i", 0.2423, 0.2423, 0.3718]], "relaxed_in": "r²SCAN", "starting_structure": "a calculated one from the Alexandria database"}, "values": {"net_doping_per_cm3": [1e+18, 1e+19, 1e+20, 1e+21], "seebeck_coefficient_microvolt_per_K": {"300 K": [-301, -126, -33, null], "600 K": [-391, -202, -66, null], "900 K": [-446, -253, -97, null]}, "seebeck_coefficient_with_scattering_by_density_of_states_microvolt_per_K": {"300 K": [-251, -89, -15, null], "600 K": [-338, -154, -32, null], "900 K": [-390, -199, -50, null]}, "seebeck_coefficient_by_axis_microvolt_per_K": {"a": {"300 K": [-301, -126, -33, null], "600 K": [-391, -202, -66, null], "900 K": [-446, -253, -97, null]}, "c": {"300 K": [-301, -126, -33, null], "600 K": [-391, -202, -66, null], "900 K": [-446, -253, -97, null]}}, "conductivity_over_relaxation_time_1e18_per_ohm_m_s": {"300 K": [0.12, 1.2, 10, null], "600 K": [0.12, 1.1, 9.8, null], "900 K": [0.11, 1.1, 9.5, null]}, "conductivity_over_relaxation_time_by_axis_1e18_per_ohm_m_s": {"a": {"300 K": [0.12, 1.2, 10, null], "600 K": [0.12, 1.2, 9.8, null], "900 K": [0.11, 1.1, 9.6, null]}, "c": {"300 K": [0.12, 1.2, 9.8, null], "600 K": [0.11, 1.1, 9.6, null], "900 K": [0.11, 1.1, 9.4, null]}}, "fermi_level_above_the_conduction_band_bottom_eV": {"300 K": [-0.02, 0.07, 0.31, null], "600 K": [-0.1, 0.03, 0.3, null], "900 K": [-0.21, -0.01, 0.29, null]}, "conductivity_mass_in_electron_masses": {"300 K": [0.23, 0.24, 0.28, null], "600 K": [0.24, 0.25, 0.29, null], "900 K": [0.26, 0.26, 0.3, null]}, "seebeck_mass_in_electron_masses": {"300 K": [0.22, 0.22, 0.24, null], "600 K": [0.23, 0.23, 0.24, null], "900 K": [0.23, 0.23, 0.25, null]}, "highest_power_factor_over_relaxation_time_1e10_W_per_m_K2_s": {"300 K": 1.9, "600 K": 5.2, "900 K": 9.3}, "doping_at_that_power_factor_per_cm3": {"300 K": 9e+18, "600 K": 3e+19, "900 K": 5e+19}, "seebeck_coefficient_at_that_power_factor_microvolt_per_K": {"300 K": -136, "600 K": -134, "900 K": -135}, "gap_of_these_bands_eV": 2.98}, "ground_state": {"method": "r²SCAN", "program": "dft", "energy_above_hull_meV_per_atom": 17, "magnetic_order": "none"}, "notes_on_the_results": {"notes": ["The bands have a gap of 2.98 eV, against a gap of 3.00 eV without spin–orbit coupling.", "Within 0.3 eV of their bottom, the conduction bands have minima at Γ (one valley).", "A null Seebeck coefficient at one doping is where the Fermi level would lie over 0.5 eV beyond the gap, which wasn't calculated."]}, "run_times": {"this_property": ["r²SCAN+SOC single point with band energies, 3 runs (8 atoms, 75 k-points): from 9 s (bands at 30 k-points) to 22 s (bands at 120 k-points) on 16 vCPUs (AMD EPYC), summing to 47 s.", "BoltzTraP2, band interpolation and Boltzmann transport (8 atoms, 16 bands, 218 irreducible k-points): 6 s on 4 vCPUs (AMD EPYC).", "BoltzTraP2, band interpolation and search for valleys (8 atoms, 16 bands, 218 irreducible k-points): 3 s on 4 vCPUs (AMD EPYC).", "Together these used 13 vCPU-minutes."]}}